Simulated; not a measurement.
{"formula": "RbGe3TaO9", "space_group": "P-6c2", "property": "Pockels effect", "method": {"name": "r²SCAN perturbation theory for χ⁽²⁾, the Raman tensors, the Born charges and the vibrations at Γ, in a clamped cell at 0 K and at low optical frequency", "program": "The DFT code, with our own scripts for combining those by Veithen, Gonze and Ghosez's formula", "known_error": "In our tests on ten bulk crystals with gaps over 1.5 eV in r²SCAN, a main entry was typically 16% from the measured one and 0.6 to 1.3 times it, but three or four times off against films of AlN and GaN, and other entries were rougher."}, "notes": ["r is in Voigt's notation, with x along a and z along c. Symmetry gives the entries that aren't listed, and all change sign in the inverted crystal.", "Each largest value is over all polarisations of the light and directions of the field. The field's sense, which isn't given, is the one that makes r positive, and its parts' signs follow that.", "A field E changes the refractive index n by −n³rE/2.", "The values leave out spin–orbit coupling.", "The remaining notes are on the crystal's structure and ground state.", "In a wide-gap oxide of Ti, V, Nb, Ta, Mo or W, the gap in r²SCAN is typically 0 to 15% below the measured edge of absorption, by our tests."], "values": {"largest_r_pm_per_V": 0.6, "largest_n3r_pm_per_V": 3.03, "largest_n3r_over_the_permittivity_along_the_field_pm_per_V": 0.38, "of_the_largest_r": {"light_polarised": "along a", "field": "at θ = 90° from z and φ = 90° from x", "electrons_part_pm_per_V": -0.07, "ions_part_pm_per_V": 0.67, "clamped_permittivity_along_the_field": 8.0, "vibrations_that_give_most": [{"frequency_cm-1": 83, "part_pm_per_V": 0.33, "kinetic_energy": "86% on Rb"}, {"frequency_cm-1": 201, "part_pm_per_V": -0.26, "kinetic_energy": "51% on Ge and 49% on O"}, {"frequency_cm-1": 783, "part_pm_per_V": 0.24, "kinetic_energy": "89% on O and 11% on Ge"}]}, "r_pm_per_V": {"r22": -0.6}, "electrons_parts_pm_per_V": {"r22": 0.07}, "ions_parts_pm_per_V": {"r22": -0.67}, "refractive_indices_for_light_polarised": {"across c": 1.714, "along c": 1.788}}, "structure": {"cell": {"a": 7.071, "c": 10.194}, "sites": [["Rb", "2a", 0, 0, 0], ["Ge", "6k", 0.4539, 0.0441, 0.25], ["Ta", "2c", "1/3", "2/3", 0], ["O", "6k", 0.4031, 0.2641, 0.25], ["O", "12l", 0.1059, 0.4355, 0.1104]], "relaxed_in": "r²SCAN", "starting_structure": "a measured one from the Crystallography Open Database"}, "ground_state": {"method": "r²SCAN", "program": "dft", "energy_above_hull_meV_per_atom": 7, "magnetic_order": "none"}, "notes_on_the_results": {"notes": ["The electrons' response keeps r²SCAN's own gap, which is about 4.4 eV on its k-mesh, though a mesh can miss the band edges. The cell is clamped, as above its acoustic resonances, so the part that a piezoelectric strain adds is left out.", "The product n³r is largest for about the same light and field as r.", "The ratio of n³r to the clamped permittivity along the field is largest for about the same light and field as r."]}, "run_times": {"this_property": ["r²SCAN DFPT Raman tensors and χ⁽²⁾ with their ground state (28 atoms, 18 k-points, further k-points of its own for the field's response): 70 s on 16 vCPUs (AMD EPYC).", "r²SCAN DFPT Γ-point phonons, permittivity and Born charges with their ground state (28 atoms, 48 k-points, further k-points of its own for the field's response): 55 s on 16 vCPUs (AMD EPYC).", "Together these used 33 vCPU-minutes."]}}